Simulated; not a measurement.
{"property": "capture of carriers at a defect's level", "host": "Hf₀.₅Zr₀.₅O₂ in hafnia's polar orthorhombic form, with Hf and Zr in alternate (001) planes", "formula": "HfZrO4", "space_group": "Pc", "defect": "Ta on a site of Hf next to an interstitial H", "symbol": "Ta_Hf–H_i", "level": "(0/-1)", "series": ["Capture at the levels of Ta_Hf–H_i in Hf₀.₅Zr₀.₅O₂ in hafnia's polar orthorhombic form, with Hf and Zr in alternate (001) planes", "Capture at the (0/-1) level of Ta_Hf in Hf₀.₅Zr₀.₅O₂ in hafnia's polar orthorhombic form, with Hf and Zr in alternate (001) planes, alone and with a neighbouring defect", "Capture at the (0/-1) level of H_i in Hf₀.₅Zr₀.₅O₂ in hafnia's polar orthorhombic form, with Hf and Zr in alternate (001) planes, alone and with a neighbouring defect"], "method": "Every value is calculated by DFT, and not measured, in our plane-wave PAW DFT code. Each is under its method's name: the screened hybrid HSE06; DD-r²SCAN, which is r²SCAN with a share of 1/ε∞ = 0.205 of unscreened exact exchange; the middle-range hybrid HISS; or plain r²SCAN, whose gap is too narrow. The cell has 144 sites, on r²SCAN's lattice, with one mean-value k-point and smooth cutoffs centred on 510 eV (HSE06 and HISS) and 540 eV (DD-r²SCAN and r²SCAN). Each charge's start came from a search of many sites, shapes and spins in r²SCAN and HSE06, on an earlier build. HSE06 relaxed those starts. To find two states that a downhill path joins, one charge's structure is then given the other charge and relaxed. Each method relaxed both states at those spins, and followed each along the line through the minima, with closed shells kept unpolarised. Lower electronic states were searched for at both minima's structures, and not at the other points. The points take a looser SCF tolerance than the default, which moved a test's energy by under 0.2 meV. Where the carrier leaves its orbital on the defect, the difference of the two curves is extended as a straight line. Levels have Kumagai and Oba's correction (Phys. Rev. B 89, 195205), and count from that method's own band edges. The ions beyond the cell are added, as a second vibration that a point charge displaces, to the relaxation energies, Huang–Rhys factors, light, barriers and cross-sections. Cross-sections follow Alkauskas, Yan and Van de Walle (Phys. Rev. B 90, 075202), on each method's anharmonic curves. All take HSE06's electron–phonon coupling with the bands within 26 meV of the edge, uncorrected for the cell's charge, and a point charge's Sommerfeld factor at HSE06's harmonic mean mass. That analysis is by our own code. There is no spin–orbit coupling, dispersion term, vibrational entropy or narrowing of the gap by vibrations.", "lab_check": {"result": "This kind missed most of the marks that were set before it was compared with measurements. Only its levels passed. The figures are HSE06's, mostly for Si, Ge and GaN, and no gate oxide or silicon nitride was checked.", "levels": "Passed in HSE06 and DD-r²SCAN, and missed in the other two. 55 of 57 were found, and missed by 0.13 eV on average (10% of the gap), and by up to 0.67. DD-r²SCAN's missed by 0.13, HISS's by 0.18 and r²SCAN's by 0.28. Differences within a host missed by 0.14 eV, which is 90% of their mean size, though those over 0.2 eV had the right sign in 93% of pairs. The only three in oxides (Ga₂O₃ and ZnO) were all about 0.4 eV too shallow (34 to 71% of their depth). HSE06's gaps of GaN and AlN are 8% too narrow, and the other hybrids' 5 to 16% too wide. Oxides' gaps may be further off.", "relaxation_energies": "Missed. 20 were too large by 0.17 eV on average (53% of the measured mean), as an offset and not a factor, and the other hybrids' were larger still. In GaN about 0.07 eV of that comes from how the measured ones are defined. Changes within a host were good to 28%, and those over 0.1 eV had the right sign in 96% of pairs. Ten phonon energies were 37% too low, largely as they leave out the ions beyond the cell.", "light": "Missed. All 16 energies were too low, by 0.45 eV on average (17%; DD-r²SCAN's missed by 12% and HISS's by 11%) and by up to 1.3 in ZnO, though changes over 0.2 eV within a host all had the right sign. Ten widths in GaN were within 11% on average, but their order was unreliable.", "cross_sections": "Missed badly. 30 of 44 got a value. The 16 that release under three times their relaxation energy were off by a median factor of 10, and by up to 10⁵. The other 14 were off by a median factor of about 6,000, and by up to 10¹⁰ or more, nearly all too low, as were all 7 at attractive centres.", "barriers": "Missed. The cross-sections' own had a value for only 11, which missed by 0.02 eV on average, or as much as their size. Of the 16 classical barriers on the curves, 8 were under 0.1 eV, and the rest were 0.12 to 2.3 eV. So a high barrier or a small cross-section here doesn't show that the real capture is slow."}, "known_error": "A random sample, of 69 levels of 25 defects, was repeated in HSE06 in a cell about twice as large, at one k-point. In gaps over 2 eV the levels moved by 0.3% of the gap on average, the relaxation energies by 1.5% of their mean and the barriers by 5% of theirs. In narrower gaps those were 1.3%, 7% and 27%, the last mostly in a few cases. Cross-sections typically moved under twofold, but at worst by over 10⁵ (in Ge). By the later, fuller set of those repeats, about one in nine distances between the minima, and one in seven Huang–Rhys factors, moved by 10% or more. Searching 26 crossings in all coordinates changed their barriers by about 20% of their mean, and lowered 5 by over 0.1 eV. In a small cell, VASP's HSE06 repeated 172 sums of the two relaxation energies to 0.3% of their mean in the wider gaps, and to 0.5% in the narrower. In one more it ended in another electronic state, and was 55% higher. A barrier that rests on an extended curve is rough. Searching 61 defects again, with three times the random moves, found a lower state at 7 of their 183 stable charges (4%).", "definitions": "Q is the mass-weighted distance along the straight line from the higher charge's minimum (x = 0) to the lower's (x = 1). A charge's relaxation energy is its energy at the other's structure above its own minimum. Its phonon energy is from the cell's curvature along Q about that minimum, and its Huang–Rhys factor counts the phonons in its relaxation. A barrier on the curves is the least classical energy at which the two states meet, with the carrier at its band's edge. Tunnelling or a crossing off the line can make a real activation energy far lower, and a repulsive centre's field adds to it. Marcus's is (released − λ)²/4λ, for the mean relaxation energy λ, where the two are within twofold. A capture is inverted if it releases more than the final charge's relaxation energy. Light's energies are vertical ones, between the level and that band's edge. They're given where they lie in the gap and both charges keep the carrier on the defect, and don't show that it glows. A width is at half height, for a Gaussian. It takes one vibration along the line for all those in the cell, and so is narrower than they would give wherever soft and stiff ones both take part. A cross-section is for direct capture by many phonons alone, into one final structure, and is the coefficient over √(3kT/m), with the density-of-states mass. It leaves out capture through excited or hydrogen-like states, other vibrations, Auger capture and light, so a real one can be far larger. The carrier is taken to be in its band, though many oxides trap holes by themselves. A host's atom between the sites, with an empty site beside it, has sometimes just swung aside by about 1 Å, with its bonds whole. A small v is a vacancy.", "notes_with_values_in_HSE06_unless_they_name_another_method": ["In this host HSE06 traps a hole with no defect, about 0.35 eV from its band's edge. So a defect binds one only by as much as its level is deeper than that.", "Some of these results are doubtful; see the notes after them."], "band_gap_eV": {"HSE06": 5.62, "DD-r²SCAN": 6.33, "HISS": 6.49, "r²SCAN": 4.47}, "level_above_valence_band_eV": {"HSE06": 4.81, "DD-r²SCAN": 5.14, "HISS": 5.36, "r²SCAN": 4.07}, "distance_between_the_minima_u½Å": {"HSE06": 1.5, "DD-r²SCAN": 1.51, "HISS": 1.5, "r²SCAN": 1.47}, "longest_move_of_an_atom_Å": {"HSE06": 0.11, "DD-r²SCAN": 0.11, "HISS": 0.11, "r²SCAN": 0.1}, "part_of_each_relaxation_energy_from_ions_beyond_the_cell_eV": 0.29, "states": [{"charge": 0, "net_spin_μB": 0, "structure_in_HSE06": "One Ta lies on a 7-fold site of Hf, with 1 H at 1.78 Å and 7 O at 1.98 to 2.22 Å. One H lies between the sites, with 1 Ta at 1.78 Å, 5 O at 2.07 to 2.20 Å and 1 Zr at 2.14 Å. Those two atoms are 1.78 Å apart.", "relaxation_energy_eV": {"HSE06": 0.88, "DD-r²SCAN": 0.93, "HISS": 0.98, "r²SCAN": 0.78}, "phonon_energy_meV": {"HSE06": 48, "DD-r²SCAN": 49, "HISS": 52, "r²SCAN": 44}, "Huang_Rhys_factor": {"HSE06": 16.0, "DD-r²SCAN": 16.0, "HISS": 17.0, "r²SCAN": 15.0}}, {"charge": -1, "net_spin_μB": 1, "structure_in_HSE06": "One Ta lies on a 7-fold site of Hf, with 1 H at 1.84 Å and 7 O at 2.10 to 2.25 Å. One H lies between the sites, with 1 Ta at 1.84 Å, 1 Zr at 2.10 Å and 5 O at 2.10 to 2.29 Å. Those two atoms are 1.84 Å apart. Of the host's other atoms, these have drawn together: O–Hf from 3.28 to 2.75 Å.", "relaxation_is_a_rough_one_from_an_extended_curve_in": "r²SCAN", "relaxation_energy_eV": {"HSE06": 0.83, "DD-r²SCAN": 0.89, "HISS": 0.96, "r²SCAN": 0.68}, "phonon_energy_meV": {"HSE06": 46, "DD-r²SCAN": 48, "HISS": 50, "r²SCAN": 42}, "Huang_Rhys_factor": {"HSE06": 15.0, "DD-r²SCAN": 16.0, "HISS": 17.0, "r²SCAN": 13.0}}], "electron_capture": {"reaction": "Ta_Hf–H_i(0) + e⁻ → Ta_Hf–H_i(-1)", "centre": "neutral", "energy_released_eV": {"HSE06": 0.8, "DD-r²SCAN": 1.19, "HISS": 1.14, "r²SCAN": 0.4}, "barrier_rests_on_an_extended_curve_in": "DD-r²SCAN, HISS and r²SCAN", "barrier_on_the_curves_eV": {"HSE06": 0.0, "DD-r²SCAN": 0.03, "HISS": 0.01, "r²SCAN": 0.03}, "Marcus's_barrier_eV": {"HSE06": 0.0, "DD-r²SCAN": 0.02, "HISS": 0.01, "r²SCAN": 0.04}, "emitted_light_eV": {"DD-r²SCAN": 0.3, "HISS": 0.18}, "absorbed_light_that_frees_the_carrier_eV": {"HSE06": 1.69, "DD-r²SCAN": 2.12, "HISS": 2.11, "r²SCAN": 1.18}, "direct_multiphonon_cross_section_at_300_K_cm²": {"HSE06": 3.9e-15, "DD-r²SCAN": 2.2e-15, "HISS": 3.1e-15, "r²SCAN": 1.3e-15}, "its_range_among_the_hybrids_in_decades": 0.2, "in_HSE06": {"coupling_eV_per_u½Å": 0.024, "coupling_taken_at": "Ta_Hf–H_i(-1)", "Sommerfeld_factor_at_300_K": 1.0, "coefficient_at_300_K_cm³_per_s": 3.3e-08, "cross_section_cm²": {"150 K": 5.9e-15, "450 K": 2.8e-15}, "its_activation_energy_near_300_K_eV": -0.02}}, "hole_capture": {"reaction": "Ta_Hf–H_i(-1) + h⁺ → Ta_Hf–H_i(0)", "centre": "attractive", "energy_released_eV": {"HSE06": 4.81, "DD-r²SCAN": 5.14, "HISS": 5.36, "r²SCAN": 4.07}, "barrier_on_the_curves_eV": {"HSE06": "over 2.5", "DD-r²SCAN": "over 2.5", "HISS": "over 2.5", "r²SCAN": "over 2.5"}, "Marcus's_barrier_eV": {"HSE06": "over 2.5", "DD-r²SCAN": "over 2.5", "HISS": "over 2.5", "r²SCAN": "over 2.5"}, "emitted_light_eV": {"HSE06": 3.93, "DD-r²SCAN": 4.21, "HISS": 4.38, "r²SCAN": 3.29}, "its_width_at_0_K_eV": {"HSE06": 0.54, "DD-r²SCAN": 0.55, "HISS": 0.57, "r²SCAN": 0.51}, "absorbed_light_that_frees_the_carrier_eV": {"DD-r²SCAN": 6.03, "HISS": 6.32}, "doubts_on_the_cross_section": "In HSE06 the capture releases over three times its relaxation energy, where one vibration gives far too little, and other routes usually take over. An attractive centre often captures much faster through its hydrogen-like states.", "direct_multiphonon_cross_section_at_300_K_cm²": {"HSE06": "under 1e-24", "DD-r²SCAN": "under 1e-24", "HISS": "under 1e-24", "r²SCAN": "under 1e-24"}, "in_HSE06": {"coupling_eV_per_u½Å": 0.0032, "coupling_taken_at": "Ta_Hf–H_i(0)", "Sommerfeld_factor_at_300_K": 9.0}}, "agreement_between_methods": {"the_level_lies": {"in the gap's upper half": "HSE06, DD-r²SCAN, HISS and r²SCAN"}, "the_lower_barrier_on_the_curves_is": {"the electron's": "HSE06, DD-r²SCAN, HISS and r²SCAN"}, "the_electron's_capture_is": {"not inverted": "HSE06 and r²SCAN", "inverted": "DD-r²SCAN and HISS"}, "the_hole's_capture_is": {"inverted": "HSE06, DD-r²SCAN, HISS and r²SCAN"}, "range_of_λ_among_the_hybrids_as_percent_of_its_mean": 12}, "atoms_in_HSE06": {"orbital_that_takes_the_carrier": "By Löwdin's projections at x = 0.5 and one k-point, which can make like atoms differ, it has 70% on Ta1 (mostly d), and 2% on the half of the atoms that is furthest from the defect.", "bonds_and_near_distances_that_change_most_Å_from_0_to_-1": ["Zr3–O1 2.267 → 2.131", "O1–Ta1 1.982 → 2.096", "Zr2–H1 2.628 → 2.517", "O5–Zr4 2.351 → 2.254", "O4–Ta1 2.124 → 2.198", "O5–Ta1 2.104 → 2.178"], "columns": "atom | place at x = 0, in Å from the defect's middle | move to x = 1, in Å | moments at x = 0 and 1, in μB | Bader charges likewise", "nearest_atoms": ["H1 | 0.06 -0.10 -0.89 | 0.00 0.06 -0.05 | 0.00 0.00 | -0.43 -0.48", "Ta1 | -0.06 0.10 0.89 | 0.01 0.02 0.01 | 0.00 0.72 | 2.96 2.57", "O1 | -0.97 -1.59 0.37 | -0.03 -0.06 -0.08 | 0.00 0.03 | -1.33 -1.36", "O2 | 1.68 -0.89 0.38 | 0.00 -0.06 -0.07 | 0.00 0.02 | -1.34 -1.35", "O3 | 0.56 -1.19 -2.56 | 0.02 -0.03 -0.03 | 0.00 0.00 | -1.36 -1.37", "O4 | 1.00 1.61 -0.15 | 0.08 0.04 -0.04 | 0.00 0.02 | -1.35 -1.36", "O5 | -1.41 1.02 2.20 | -0.07 0.01 0.07 | 0.00 0.02 | -1.37 -1.38", "Zr1 | 2.11 0.03 -1.48 | -0.02 0.00 0.01 | 0.00 0.01 | 2.71 2.69", "O6 | 0.41 -0.96 2.69 | 0.00 0.02 0.02 | 0.00 0.00 | -1.34 -1.35", "O7 | -1.69 1.07 -0.23 | -0.04 0.02 -0.01 | 0.00 0.01 | -1.36 -1.37", "O8 | 1.15 1.37 2.25 | -0.01 0.06 0.03 | 0.00 0.02 | -1.36 -1.37", "O9 | 1.13 1.37 -2.78 | 0.00 -0.01 -0.02 | 0.00 0.00 | -1.39 -1.39", "Zr2 | -0.44 2.40 -1.54 | 0.01 -0.04 0.03 | 0.00 0.02 | 2.74 2.72", "Zr3 | -0.41 -2.65 -1.55 | -0.01 0.03 0.04 | 0.00 0.01 | 2.74 2.73", "Zr4 | -3.06 0.04 3.56 | 0.01 0.02 -0.01 | 0.00 0.01 | 2.74 2.73"]}, "curves_in_HSE06": {"columns": "x | Q in u½Å | the cell's energy in eV above its own minimum, of Ta_Hf–H_i(0) | of Ta_Hf–H_i(-1). Brackets mark a point that the curve leaves out, as one charge's electrons are changing their state there or before it, and a dash one that wasn't obtained.", "points": ["-1.97 | -2.95 | 2.614 | –", "-1.47 | -2.20 | 1.411 | –", "-0.97 | -1.46 | 0.609 | –", "-0.48 | -0.72 | 0.144 | (0.947)", "0.00 | 0.00 | 0.000 | 0.549", "0.25 | 0.37 | 0.038 | 0.315", "0.50 | 0.75 | 0.151 | 0.142", "0.75 | 1.12 | 0.338 | 0.036", "1.00 | 1.50 | 0.597 | 0.000", "1.50 | 2.24 | 1.323 | 0.143", "2.01 | 3.02 | 2.381 | 0.604", "2.54 | 3.81 | 3.764 | 1.406", "3.08 | 4.62 | 5.540 | 2.610"]}, "host_crystal": {"primitive_cell_Å": ["0.0000 5.0511 0.0000", "-0.0077 0.0000 5.0781", "5.2654 0.0000 -0.0080"], "supercell_matrix": [[-2, 1, -1], [1, -2, -1], [-1, -2, 1]], "nearest_image_Å": 12.5, "means_over_directions_in_r²SCAN": {"optical_permittivity": 4.88, "static_permittivity": 23.6, "mean_longitudinal_optical_phonon_meV": 83}, "masses_of_one_band_and_valley_in_HSE06": {"electron": {"density_of_states": 1.8, "harmonic_mean": 1.8}, "hole": {"density_of_states": 2.5, "harmonic_mean": 1.7}}}, "notes_on_the_results": {"notes_with_values_in_HSE06_unless_they_name_another_method": ["This Ta_Hf–H_i(-1) lies 0.05 eV above the lowest that was found at that charge. The level between the two charges' lowest states is at 4.77 eV from the valence band's edge.", "When the lowest Ta_Hf–H_i(-1) was given a hole, it relaxed to a state 0.14 eV above the lowest Ta_Hf–H_i(0)."]}, "run_times": ["HSE06 relaxation and search for lower electronic states in our DFT code, 4 runs (145 atoms): 31 to 46 s each on one H100.", "HSE06 in our DFT code: both charges' relaxations, the points of both curves, and the searches for lower electronic states (145 atoms): 192 s on one H100.", "HSE06 relaxation of the perfect supercell, and band edges in the primitive cell, in our DFT code (144 atoms): 24 s on one H200.", "HSE06 electron–phonon couplings with the band edges in our DFT code (145 atoms): 159 s on one H100.", "DD-r²SCAN in our DFT code: both charges' relaxations, the points of both curves, and the searches for lower electronic states (145 atoms): 266 s on one H100.", "DD-r²SCAN relaxation of the perfect supercell, and band edges in the primitive cell, in our DFT code (144 atoms): 24 s on one H200.", "HISS in our DFT code: both charges' relaxations, the points of both curves, and the searches for lower electronic states (145 atoms): 342 s on one H100.", "HISS relaxation of the perfect supercell, and band edges in the primitive cell, in our DFT code (144 atoms): 34 s on one H200.", "r²SCAN in our DFT code: both charges' relaxations, the points of both curves, and the searches for lower electronic states (145 atoms): 1,035 s on 32 vCPUs (AMD EPYC 9755).", "r²SCAN relaxation of the perfect supercell, and band edges in the primitive cell, in our DFT code (144 atoms): 17 s on 32 vCPUs (AMD EPYC)."]}